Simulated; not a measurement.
{"formula": "Sr2Pb2SmCu3O8", "space_group": "P4/mmm", "property": "refractive index and optical absorption", "method": {"name": "r²SCAN by independent particles, moved to HSE06's gap, without excitons, local fields, phonons or spin–orbit coupling", "program": "our DFT code", "known_error": "We have no test on magnets or with 4f electrons held in the core, and in our tests on 54 other crystals with direct gaps over 1.2 eV, it missed the refractive index measured below the gap by 3% on average."}, "notes": ["The onsets share the error of HSE06's gap. In our tests on nine magnetic oxides of copper, HSE06's gap was always wider than the measured one, by 1.4 eV on average.", "The remaining notes are on the crystal's structure and ground state.", "Sm is calculated as trivalent, with its 4f electrons held in the core, so their moment and levels are left out. Its PAW file is pslibrary's, regenerated with an added f projector that was set by agreement with VASP.", "r²SCAN binds monovalent Cu in oxides too weakly against divalent Cu and the metal, by about 0.1 eV for each Cu atom in our test against measurement. So it makes Cu₂O unstable against CuO and Cu, though the real one is stable. Sm's empty 4f level may really lie below the conduction band, and narrow the gap.", "The ground state's values with spin–orbit coupling are our DFT code's without it, plus the changes that VASP finds in r²SCAN, since our DFT code can't add it with our PAW files that hold 4f electrons in the core.", "r²SCAN can choose the wrong magnetic order, or give one to a crystal that really has none."], "caution": "Some of these results are doubtful; see the notes after them.", "structure": {"cell": {"a": 3.823, "c": 15.836}, "sites": [["Sr", "2g", 0, 0, 0.2217], ["Pb", "2h", 0.5, 0.5, 0.3875], ["Sm", "1a", 0, 0, 0], ["Cu", "1b", 0, 0, 0.5], ["Cu", "2h", 0.5, 0.5, 0.1066], ["O", "2g", 0, 0, 0.3838], ["O", "2h", 0.5, 0.5, 0.2516], ["O", "4i", 0, 0.5, 0.0957]], "relaxed_in": "r²SCAN", "starting_structure": "a calculated one from the Materials Project"}, "values": {"refractive_index_at_long_wavelengths": 2.42, "electronic_permittivity": 5.84, "refractive_index_at_589_nm": 2.66, "refractive_index_at_589_nm_by_polarisation": {"across c": 2.74, "along c": 2.48}, "birefringence_at_long_wavelengths": 0.16, "birefringence_at_589_nm": 0.255, "abbe_number": null, "onset_of_direct_absorption_at_1_per_μm_eV": 2.27, "onset_above_band_gap_eV": 0.04, "onset_of_direct_absorption_at_10_per_μm_eV": 2.95, "direct_absorption_at_589_nm_per_μm": 0, "efficiency_of_an_ideal_solar_cell_0.5_μm_thick_by_direct_absorption_percent": 14.9}, "ground_state": {"method": "r²SCAN", "program": "our DFT code", "energy_above_hull_meV_per_atom": 10, "magnetic_order_without_4f_moments": "antiferromagnetic"}, "notes_on_the_results": {"notes": ["Every transition is moved up by 1.68 eV, which makes the least direct gap 2.24 eV, as in HSE06. That is also its band gap, to within 0.02 eV.", "The transition across r²SCAN's least direct gap is weak: its Kane energy 2|p|²/m is 0.07 eV, as a mean over polarisations (0.00 across c and 0.21 along c). Several states lie at each end, and the Kane energy is summed over those at one end. The first transition at that point whose mean Kane energy is 1 eV or more lies 1.41 eV higher.", "Some polarisation reaches 1 per μm at 2.24 eV, and at 2.55 eV all of them do, a spread of 0.30 eV. By axis, it is first reached at 2.55 eV across c and 2.24 eV along c.", "Up to 9 eV, the mean ε₂, smoothed, has peaks of 7.6 at 3.1 eV, 7.9 at 5.4 eV and 4.4 at 8.7 eV.", "The mean index rises by 0.2542 from 656 to 486 nm, for an Abbe number of 6.5, which doesn't count, since the crystal absorbs at or near those wavelengths.", "Sunlight (AM1.5G) offers 10.2 mA/cm² above the band gap of 2.23 eV, of which a film 500 nm thick on a mirror, with no reflection at its front, absorbs 8.4. With only the radiative loss of a perfect absorber with that gap, a film's efficiency would be 14.9%. That is as uncertain as the absorption near the edge.", "The shift exceeds the gap that it corrects, so the strength of the absorption near the edge is uncertain. Where that absorption is strong, the index is uncertain too, even at long wavelengths. In a magnet one shift for all transitions is crude, and those within an ion's own shell, which colour many such crystals, are missing. If p, d or f levels of Pb form a band edge, spin–orbit coupling mixes them, which can brighten a weak or forbidden transition, though not one that parity forbids, and can shrink the spread between polarisations. The 4f electrons of Sm are held in the core, so every transition from or to them is missing, and the real crystal can absorb light below these onsets.", "The remaining notes are on the crystal's structure and ground state.", "The ground state's band edges weren't searched for again with spin–orbit coupling, so its gap with that may be too wide.", "Without a U, the gap in r²SCAN of a compound with moments on an open d shell can be several times too narrow."]}, "run_times": {"this_property": ["Our DFT code, HSE06 single point with band energies (32 atoms, 16 k-points, bands at 4 k-points, spin-polarised): 12 min on 16 vCPUs (AMD EPYC).", "Our DFT code, r²SCAN single point with independent-particle optics, 2 runs (32 atoms, 100 k-points, spin-polarised): 32 s (1 k-point for the optics, 72 empty bands) and 28 min (128 empty bands) on 16 vCPUs (AMD EPYC).", "Together these used 11 vCPU-hours."]}}